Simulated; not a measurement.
{"material": "amorphous Ga₂O₃ on monolayer MoS₂", "family": "amorphous insulators on monolayer channels", "design": {"channel": "MoS2", "host": "Ga", "guest": null, "share": 0.1, "nitrogen": 0}, "what": "one periodic stack of amorphous Ga₂O₃ and monolayer MoS₂, with two interfaces", "formula": "Ga54Mo12H8O85S24", "method": "A stack is periodic, with one perfect trigonal prismatic sheet of 12 formula units between the two faces of a film of the insulator. The film was melted and quenched alone by the learned potential PET-MAD, with every mass set to 25 u, and four hydrogens on each face, which extra anions balance (two H₂O in an oxide). Restraints kept it within 21 Å, the anions apart, and each hydrogen on an anion near its face. That potential, with D3's dispersion, laid the sheet on the film and set the stack's height. Then r²SCAN+rVV10 relaxed its atoms for up to about eight steps at Γ, and r²SCAN at one other k-point lined up the sheet and the film's middle by the potentials at their atoms. The insulator's edges are medians over 6 cells of the glass alone, which PET-MAD quenched and r²SCAN relaxed. They are from PBE0 with 1/ε∞ of exact exchange, in one snapshot of PET-MAD's zero-point and 300 K vibrations. The sheet is cut from the 2H crystal, as r²SCAN+rVV10 relaxes that. Its edges are the free sheet's in HSE06, each moved as spin–orbit coupling moves r²SCAN's. The code is our DFT code, but for the crystal, the spin–orbit shifts and the glass's ε∞, which are VASP's.", "check_against_measurements": {"summary": "This method failed its check, against 20 barriers for holes by photoemission on MoS₂ and WS₂ of one or more layers. A change of insulator was 1.31 eV off (root mean square), where 0.5 was allowed and predicting no change gives 1.28. The values were 1.0 eV off, and the worst, one each of TiO₂ and ZnO, 2.5 eV. Three changes of channel on silica were 0.95 eV off, against 0.57. Six conduction edges by internal photoemission were from 0.4 eV too low to 1.4 eV too high. These figures are from before hydrogen was tethered to the anions in the melt. The channel's gap, which the barrier for electrons subtracts, is unchecked, as are the density, the permittivity and the bonds.", "properties": {}}, "caveats": ["The barriers rest on the dipoles of the film's faces, which the potential and the assumed amount of hydrogen set, and the standard errors leave that out. The potential feels no long-range field, and nothing keeps a film unpolarised. So a stack's barriers are for the film's middle, between faces whose own can differ by 2 eV. An insulator that is grown on a sheet may meet it quite differently, and its screening of the sheet's gap isn't included.", "A stack has a gap if r²SCAN gives it over 0.3 eV at its one k-point. The others are averaged in, and the mean is unsound if they are the majority.", "By our own rule, a cell is partly crystallised if its cations' strongest Bragg peak is over half a perfect crystal's. Glassy ones have 0.15 to 0.4 of it, and some lie between.", "The hybrid's gaps of these glasses can miss those of real films by about 2 eV either way. Silica's is 9.9 eV against a measured 8.9 (Afanas'ev and Stesmans, 2000).", "The quick quench leaves defects in some films, such as molecules of water, or silicon with under four anions."], "this_stack": {"electron_barrier_ev": 0.266, "hole_barrier_ev": 2.331, "r2scan_gap_at_one_k_point_ev": 2.105}, "mean_of_all_stacks": {"electron_barrier_ev": 0.221, "hole_barrier_ev": 2.376, "percent_with_a_gap": 100.0}, "partly_crystallised": false, "strongest_bragg_peak_of_the_cations": 0.265, "closest_pair_across_without_hydrogen": {"atoms": "S–O", "angstrom": 2.88}, "hydrogens_on_no_anion": 0, "oxygens_with_two_or_more_hydrogens": 0, "quench_ps": 15.3, "structure_from_learned_potential": {"lattice_angstrom": [[11.0, 0.0, 0.0], [-5.5, 9.526, 0.0], [0.0, 0.0, 24.671]], "sites_fractional": [["Mo", 0.1732, 0.6831, 0.0668], ["S", 0.8367, 0.3488, 0.0041], ["S", 0.8376, 0.3495, 0.1296], ["Mo", 0.3379, 0.0154, 0.0664], ["S", 0.0062, 0.6815, 0.0041], ["S", 0.0049, 0.6855, 0.1282], ["Mo", 0.1719, 0.1828, 0.0655], ["S", 0.8363, 0.848, 0.0024], ["S", 0.8377, 0.8509, 0.1278], ["Mo", 0.3366, 0.5148, 0.0664], ["S", 0.0047, 0.1838, 0.0025], ["S", 0.004, 0.1839, 0.1274], ["Mo", 0.5037, 0.8489, 0.0665], ["S", 0.1717, 0.5167, 0.003], ["S", 0.1708, 0.5157, 0.1296], ["Mo", 0.5031, 0.3487, 0.0666], ["S", 0.1726, 0.0161, 0.0026], ["S", 0.1706, 0.0162, 0.1287], ["Mo", 0.6696, 0.6813, 0.0659], ["S", 0.338, 0.3497, 0.0031], ["S", 0.3364, 0.3485, 0.1294], ["Mo", 0.8366, 0.016, 0.065], ["S", 0.5027, 0.6817, 0.0033], ["S", 0.5038, 0.6821, 0.1293], ["Mo", 0.6705, 0.1821, 0.0667], ["S", 0.3381, 0.8492, 0.0034], ["S", 0.3386, 0.8503, 0.1301], ["Mo", 0.8364, 0.5149, 0.0666], ["S", 0.5041, 0.1827, 0.0034], ["S", 0.5037, 0.1825, 0.1297], ["Mo", 0.005, 0.8506, 0.0652], ["S", 0.6691, 0.5139, 0.0035], ["S", 0.67, 0.516, 0.1295], ["Mo", 0.0044, 0.3508, 0.0658], ["S", 0.669, 0.0153, 0.0029], ["S", 0.6716, 0.0157, 0.1293], ["O", 0.8554, 0.7319, 0.2394], ["O", 0.1029, 0.3973, 0.4559], ["Ga", 0.3817, 0.1188, 0.7161], ["O", 0.5039, 0.0039, 0.5731], ["Ga", 0.3802, 0.8396, 0.6107], ["O", 0.5366, 0.2617, 0.6763], ["Ga", 0.2981, 0.6866, 0.8239], ["Ga", 0.9869, 0.9153, 0.2725], ["O", 0.6026, 0.6358, 0.2836], ["O", 0.2466, 0.9035, 0.3732], ["O", 0.2406, 0.1501, 0.5137], ["O", 0.4156, 0.5968, 0.4644], ["Ga", 0.0456, 0.246, 0.7752], ["O", 0.439, 0.8539, 0.447], ["Ga", 0.872, 0.4983, 0.734], ["O", 0.4827, 0.7408, 0.7881], ["O", 0.0514, 0.012, 0.6254], ["Ga", 0.9108, 0.9841, 0.3842], ["Ga", 0.5861, 0.2285, 0.3067], ["Ga", 0.977, 0.4557, 0.8427], ["O", 0.0595, 0.3157, 0.6354], ["O", 0.6275, 0.3561, 0.4588], ["O", 0.8851, 0.6081, 0.5649], ["O", 0.8461, 0.6362, 0.9005], ["Ga", 0.3304, 0.2542, 0.83], ["O", 0.9236, 0.1353, 0.3395], ["O", 0.1484, 0.3818, 0.2574], ["Ga", 0.3194, 0.2787, 0.5772], ["Ga", 0.7155, 0.1844, 0.7853], ["Ga", 0.6293, 0.9164, 0.459], ["Ga", 0.6554, 0.2088, 0.4368], ["O", 0.987, 0.5537, 0.2319], ["O", 0.9478, 0.8567, 0.813], ["O", 0.978, 0.1054, 0.4461], ["Ga", 0.0744, 0.03, 0.4804], ["O", 0.903, 0.1744, 0.5451], ["Ga", 0.2693, 0.4095, 0.4716], ["O", 0.2596, 0.7035, 0.2794], ["O", 0.7888, 0.0064, 0.6233], ["O", 0.854, 0.3219, 0.437], ["Ga", 0.9168, 0.309, 0.5962], ["Ga", 0.9597, 0.7244, 0.5027], ["O", 0.368, 0.3367, 0.4364], ["O", 0.5114, 0.5259, 0.7147], ["O", 0.6722, 0.582, 0.801], ["O", 0.6281, 0.5476, 0.3737], ["O", 0.0094, 0.9067, 0.4189], ["Ga", 0.8073, 0.7184, 0.6786], ["O", 0.7399, 0.8093, 0.7206], ["Ga", 0.5876, 0.4018, 0.7306], ["O", 0.0397, 0.4955, 0.5754], ["Ga", 0.2785, 0.0393, 0.3176], ["Ga", 0.7252, 0.5339, 0.4329], ["O", 0.257, 0.7186, 0.7514], ["Ga", 0.4354, 0.247, 0.4843], ["Ga", 0.7531, 0.1084, 0.3174], ["O", 0.7153, 0.3399, 0.7602], ["O", 0.6277, 0.9287, 0.2904], ["O", 0.3421, 0.0353, 0.6455], ["O", 0.7526, 0.5372, 0.6949], ["O", 0.7613, 0.6594, 0.4874], ["Ga", 0.7095, 0.5999, 0.5597], ["Ga", 0.6937, 0.0541, 0.5638], ["Ga", 0.4955, 0.6738, 0.5353], ["O", 0.4785, 0.2699, 0.5605], ["O", 0.3489, 0.6859, 0.5638], ["O", 0.951, 0.5846, 0.7983], ["O", 0.7467, 0.2271, 0.266], ["O", 0.1903, 0.7827, 0.6166], ["O", 0.9663, 0.8937, 0.5292], ["O", 0.1375, 0.1762, 0.8139], ["O", 0.4353, 0.0307, 0.2885], ["O", 0.19, 0.4059, 0.7424], ["Ga", 0.1149, 0.9948, 0.7965], ["O", 0.2488, 0.3864, 0.547], ["Ga", 0.5958, 0.674, 0.7659], ["Ga", 0.8797, 0.924, 0.5871], ["O", 0.6727, 0.0249, 0.7478], ["Ga", 0.009, 0.4753, 0.4096], ["O", 0.2772, 0.2743, 0.651], ["Ga", 0.1503, 0.92, 0.6557], ["O", 0.9263, 0.5985, 0.4312], ["O", 0.3489, 0.8367, 0.8663], ["O", 0.4329, 0.0118, 0.7619], ["O", 0.7265, 0.2278, 0.6], ["O", 0.4481, 0.7243, 0.3476], ["Ga", 0.7664, 0.6202, 0.3074], ["Ga", 0.8533, 0.6735, 0.8284], ["O", 0.4289, 0.2428, 0.3287], ["O", 0.9672, 0.686, 0.3293], ["O", 0.7107, 0.8915, 0.3994], ["O", 0.6472, 0.8566, 0.5272], ["O", 0.1437, 0.8095, 0.4733], ["O", 0.1485, 0.9008, 0.262], ["O", 0.1616, 0.5188, 0.8476], ["Ga", 0.362, 0.6827, 0.4147], ["O", 0.1826, 0.0117, 0.7266], ["O", 0.9124, 0.2842, 0.8009], ["O", 0.6953, 0.0952, 0.4817], ["Ga", 0.6408, 0.7898, 0.332], ["O", 0.8298, 0.3826, 0.8892], ["O", 0.9864, 0.7525, 0.6699], ["Ga", 0.3192, 0.9256, 0.4453], ["Ga", 0.3337, 0.4345, 0.6927], ["Ga", 0.1018, 0.225, 0.3031], ["O", 0.0012, 0.5111, 0.6842], ["O", 0.0004, 0.4303, 0.3336], ["Ga", 0.2092, 0.504, 0.5899], ["O", 0.4159, 0.2727, 0.7636], ["O", 0.294, 0.5608, 0.6576], ["Ga", 0.0571, 0.7753, 0.3942], ["Ga", 0.876, 0.4168, 0.2789], ["O", 0.603, 0.1342, 0.8486], ["Ga", 0.7686, 0.9844, 0.6984], ["Ga", 0.4303, 0.3944, 0.3644], ["O", 0.8404, 0.8446, 0.3259], ["O", 0.2781, 0.0648, 0.8444], ["Ga", 0.0133, 0.6259, 0.6201], ["Ga", 0.1757, 0.5582, 0.7122], ["Ga", 0.4613, 0.8662, 0.7375], ["O", 0.4294, 0.3949, 0.8754], ["Ga", 0.4311, 0.8619, 0.3013], ["O", 0.4484, 0.1065, 0.4512], ["Ga", 0.2004, 0.5264, 0.3172], ["O", 0.5228, 0.5325, 0.5606], ["O", 0.9604, 0.112, 0.7197], ["O", 0.7567, 0.7433, 0.6102], ["O", 0.0038, 0.0765, 0.2401], ["Ga", 0.0759, 0.1697, 0.6592], ["Ga", 0.5268, 0.1695, 0.6115], ["O", 0.1308, 0.0794, 0.3249], ["Ga", 0.9304, 0.2306, 0.4743], ["O", 0.2663, 0.401, 0.343], ["O", 0.4955, 0.8576, 0.6673], ["O", 0.1882, 0.6192, 0.3879], ["O", 0.6457, 0.1546, 0.3645], ["Ga", 0.0943, 0.7135, 0.2703], ["Ga", 0.4054, 0.0039, 0.837], ["O", 0.7192, 0.4315, 0.298], ["H", 0.0941, 0.3777, 0.226], ["H", 0.9367, 0.0714, 0.2138], ["H", 0.8879, 0.6885, 0.2134], ["H", 0.6206, 0.669, 0.2465], ["H", 0.8225, 0.4628, 0.9023], ["H", 0.919, 0.7186, 0.918], ["H", 0.519, 0.4585, 0.8584], ["H", 0.6522, 0.2116, 0.8743]]}, "structure_after_r2scan": {"lattice_angstrom": [[11.0, 0.0, 0.0], [-5.5, 9.526, 0.0], [0.0, 0.0, 24.671]], "sites_fractional": [["Mo", 0.1706, 0.7403, 0.069], ["S", 0.8345, 0.4087, 0.0066], ["S", 0.8327, 0.4045, 0.1321], ["Mo", 0.3349, 0.073, 0.0687], ["S", 0.003, 0.7413, 0.0073], ["S", 0.0044, 0.7414, 0.1316], ["Mo", 0.1686, 0.2405, 0.0687], ["S", 0.8352, 0.9065, 0.0054], ["S", 0.8334, 0.9063, 0.1315], ["Mo", 0.3348, 0.573, 0.0683], ["S", 0.0017, 0.2413, 0.0053], ["S", 0.0012, 0.2409, 0.1317], ["Mo", 0.5021, 0.9069, 0.0684], ["S", 0.1681, 0.5736, 0.005], ["S", 0.1697, 0.5732, 0.132], ["Mo", 0.5008, 0.4062, 0.0685], ["S", 0.1684, 0.0738, 0.0053], ["S", 0.1701, 0.0749, 0.1322], ["Mo", 0.6675, 0.7393, 0.0686], ["S", 0.3346, 0.4063, 0.005], ["S", 0.335, 0.4069, 0.1319], ["Mo", 0.8344, 0.0736, 0.0684], ["S", 0.5017, 0.7398, 0.0049], ["S", 0.501, 0.7397, 0.1319], ["Mo", 0.6678, 0.2395, 0.0685], ["S", 0.3354, 0.9068, 0.0052], ["S", 0.3367, 0.9073, 0.1322], ["Mo", 0.834, 0.5732, 0.0698], ["S", 0.5011, 0.2396, 0.005], ["S", 0.5014, 0.2397, 0.132], ["Mo", 0.0026, 0.9086, 0.0692], ["S", 0.6681, 0.5728, 0.0055], ["S", 0.6653, 0.572, 0.1322], ["Mo", 0.0014, 0.4079, 0.0689], ["S", 0.6684, 0.0737, 0.0048], ["S", 0.668, 0.0732, 0.1318], ["O", 0.8479, 0.714, 0.2389], ["O", 0.0985, 0.362, 0.4532], ["Ga", 0.3913, 0.1133, 0.7159], ["O", 0.5069, 0.9885, 0.5716], ["Ga", 0.3848, 0.8276, 0.6116], ["O", 0.5312, 0.262, 0.6701], ["Ga", 0.3063, 0.6821, 0.8243], ["Ga", 0.98, 0.8989, 0.2705], ["O", 0.5911, 0.6101, 0.2831], ["O", 0.2435, 0.885, 0.3704], ["O", 0.2268, 0.1544, 0.4972], ["O", 0.4018, 0.5658, 0.4682], ["Ga", 0.0502, 0.2356, 0.7729], ["O", 0.433, 0.8281, 0.4454], ["Ga", 0.8739, 0.4855, 0.7338], ["O", 0.4905, 0.7354, 0.7883], ["O", 0.0668, 0.0075, 0.6234], ["Ga", 0.8942, 0.9558, 0.3825], ["Ga", 0.582, 0.2114, 0.3052], ["Ga", 0.984, 0.4432, 0.8424], ["O", 0.0622, 0.3065, 0.6328], ["O", 0.6235, 0.335, 0.4601], ["O", 0.8882, 0.5953, 0.5648], ["O", 0.8552, 0.612, 0.9003], ["Ga", 0.3369, 0.2487, 0.829], ["O", 0.9153, 0.1133, 0.339], ["O", 0.1412, 0.3627, 0.2567], ["Ga", 0.3791, 0.3329, 0.5859], ["Ga", 0.72, 0.1748, 0.7837], ["Ga", 0.6232, 0.8925, 0.4589], ["Ga", 0.6492, 0.1881, 0.4366], ["O", 0.9807, 0.5387, 0.2304], ["O", 0.9608, 0.8468, 0.8131], ["O", 0.9454, 0.0631, 0.4468], ["Ga", 0.0663, 0.0065, 0.4743], ["O", 0.9003, 0.1634, 0.5441], ["Ga", 0.2582, 0.3627, 0.4734], ["O", 0.252, 0.6858, 0.2801], ["O", 0.7963, 0.9944, 0.6214], ["O", 0.8491, 0.3025, 0.4363], ["Ga", 0.9163, 0.299, 0.5944], ["Ga", 0.9579, 0.7043, 0.5004], ["O", 0.3869, 0.3365, 0.4323], ["O", 0.5198, 0.5244, 0.7171], ["O", 0.6838, 0.581, 0.8034], ["O", 0.6307, 0.5331, 0.3722], ["O", 0.9993, 0.8819, 0.4145], ["Ga", 0.8165, 0.7132, 0.6799], ["O", 0.7515, 0.8057, 0.7214], ["Ga", 0.5909, 0.3945, 0.7273], ["O", 0.0408, 0.4854, 0.5749], ["Ga", 0.2735, 0.023, 0.3149], ["Ga", 0.7185, 0.512, 0.4333], ["O", 0.2654, 0.7183, 0.7522], ["Ga", 0.4225, 0.223, 0.4807], ["Ga", 0.7457, 0.0886, 0.3167], ["O", 0.7142, 0.3241, 0.7547], ["O", 0.6159, 0.9071, 0.2922], ["O", 0.3571, 0.0162, 0.6485], ["O", 0.7589, 0.531, 0.6946], ["O", 0.7545, 0.6382, 0.4882], ["Ga", 0.7186, 0.5955, 0.5615], ["Ga", 0.6962, 0.039, 0.5638], ["Ga", 0.4862, 0.6512, 0.5351], ["O", 0.4611, 0.2396, 0.5573], ["O", 0.3477, 0.6709, 0.5658], ["O", 0.9542, 0.569, 0.7981], ["O", 0.7436, 0.2089, 0.265], ["O", 0.1947, 0.7742, 0.6148], ["O", 0.9716, 0.8767, 0.5276], ["O", 0.1437, 0.1676, 0.8119], ["O", 0.4303, 0.0128, 0.2875], ["O", 0.1936, 0.4044, 0.7456], ["Ga", 0.1252, 0.9877, 0.7957], ["O", 0.2594, 0.379, 0.5503], ["Ga", 0.6088, 0.6727, 0.768], ["Ga", 0.8942, 0.916, 0.5866], ["O", 0.6835, 0.0173, 0.7461], ["Ga", 0.0049, 0.4514, 0.4088], ["O", 0.2923, 0.283, 0.654], ["Ga", 0.161, 0.9124, 0.6552], ["O", 0.9199, 0.5789, 0.4313], ["O", 0.3585, 0.8333, 0.8662], ["O", 0.449, 0.0119, 0.7619], ["O", 0.7255, 0.2131, 0.601], ["O", 0.4347, 0.6953, 0.3477], ["Ga", 0.7625, 0.6025, 0.3066], ["Ga", 0.8646, 0.6644, 0.83], ["O", 0.4252, 0.2273, 0.3255], ["O", 0.963, 0.6674, 0.3279], ["O", 0.6962, 0.8608, 0.3981], ["O", 0.6409, 0.8303, 0.5263], ["O", 0.1405, 0.7919, 0.47], ["O", 0.1417, 0.8842, 0.26], ["O", 0.1696, 0.5156, 0.8489], ["Ga", 0.3542, 0.6513, 0.4167], ["O", 0.1923, 0.0059, 0.7253], ["O", 0.918, 0.2765, 0.7973], ["O", 0.6906, 0.0728, 0.4804], ["Ga", 0.6276, 0.7639, 0.3307], ["O", 0.8377, 0.3579, 0.889], ["O", 0.9942, 0.7472, 0.6691], ["Ga", 0.3168, 0.9031, 0.4419], ["Ga", 0.3395, 0.4362, 0.6986], ["Ga", 0.0945, 0.2063, 0.3022], ["O", 0.0058, 0.5044, 0.6841], ["O", 0.9967, 0.4126, 0.3324], ["Ga", 0.2068, 0.4889, 0.5922], ["O", 0.4239, 0.267, 0.7629], ["O", 0.2944, 0.5541, 0.6598], ["Ga", 0.0534, 0.7538, 0.3924], ["Ga", 0.8725, 0.3996, 0.2773], ["O", 0.614, 0.1279, 0.8481], ["Ga", 0.7805, 0.9789, 0.6966], ["Ga", 0.4304, 0.3814, 0.3602], ["O", 0.83, 0.8238, 0.323], ["O", 0.2888, 0.0605, 0.843], ["Ga", 0.0184, 0.6182, 0.6198], ["Ga", 0.1787, 0.5565, 0.7142], ["Ga", 0.4718, 0.8616, 0.7372], ["O", 0.4305, 0.393, 0.8734], ["Ga", 0.4211, 0.8427, 0.3031], ["O", 0.4435, 0.0837, 0.4508], ["Ga", 0.1973, 0.5092, 0.3165], ["O", 0.5286, 0.5203, 0.5694], ["O", 0.9735, 0.1072, 0.7158], ["O", 0.7664, 0.7376, 0.6109], ["O", 0.9949, 0.0602, 0.2387], ["Ga", 0.0921, 0.1678, 0.6553], ["Ga", 0.526, 0.1533, 0.6096], ["O", 0.1258, 0.0618, 0.3225], ["Ga", 0.9211, 0.2051, 0.4719], ["O", 0.2626, 0.3832, 0.3411], ["O", 0.5028, 0.8464, 0.6671], ["O", 0.1816, 0.598, 0.3899], ["O", 0.6406, 0.1377, 0.3637], ["Ga", 0.0887, 0.6975, 0.2686], ["Ga", 0.4176, 0.001, 0.8372], ["O", 0.7156, 0.4135, 0.2965], ["H", 0.0855, 0.3544, 0.225], ["H", 0.922, 0.0522, 0.2146], ["H", 0.8801, 0.6704, 0.2128], ["H", 0.6004, 0.6368, 0.2452], ["H", 0.8243, 0.434, 0.9024], ["H", 0.9296, 0.6846, 0.9215], ["H", 0.5228, 0.4551, 0.8581], ["H", 0.671, 0.2019, 0.8747]]}, "definitions": "The barrier for holes is the channel's valence edge less the insulator's, and that for electrons is the insulator's conduction edge less the channel's. By our own rule, the glass's valence edge passes over one filled level for every 20 anions, which in oxides usually puts it 0.2 to 0.7 eV under the highest, and with nitrogen can put it further. Its conduction edge passes over up to as many empty levels that are spread over fewer than ten atoms.", "run_times": ["r²SCAN and HSE06 on the channel in our DFT code, 2 runs (3 to 12 atoms): 8 to 30 s each on 16 vCPUs (AMD EPYC, Intel Xeon).", "melt, quench and vibrations of the glass with PET-MAD, 6 runs (125 atoms): 2,142 to 2,286 s each on 4 vCPUs (AMD EPYC).", "r²SCAN relaxation of the glass in our DFT code, 6 runs (125 atoms): 135 to 645 s each on 16 vCPUs (AMD EPYC, Intel Xeon).", "levels of the glass in our DFT code, once with HSE06 and twice with dielectric-dependent PBE0, 6 runs (125 atoms): 434 to 827 s each on 16 vCPUs (AMD EPYC).", "melt and quench of the film with PET-MAD, 16 runs (147 atoms): 1,385 to 2,966 s each on 4 vCPUs (AMD EPYC, Intel Xeon).", "relaxation of the sheet on the film with PET-MAD and D3, 16 runs (183 atoms): 419 to 687 s each on 4 vCPUs (AMD EPYC).", "r²SCAN+rVV10 relaxation of the stack in our DFT code, 15 runs (183 atoms): 72 to 253 s each on 16 vCPUs (AMD EPYC, Intel Xeon).", "r²SCAN+rVV10 relaxation of the stack in our DFT code, with no result as it stopped with an error, 2 runs: 187 to 217 s each on 16 vCPUs (AMD EPYC)."]}